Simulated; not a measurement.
{"formula": "CaLa2TiO6", "space_group": "R-3", "property": "band gap", "method": {"name": "HSE06, without phonons or spin–orbit coupling, but for the values that name the coupling", "program": "dft"}, "notes": ["Coordinates of k are in the reciprocal axes of the conventional cell."], "values": {"band_gap_eV": 4.97, "gap_type": "indirect", "valence_top_at": "zone-boundary point k = (0.5, 0, 0.5)", "conduction_bottom_at": "zone-boundary point k = (0, 0.5, 1)", "least_direct_gap_eV": 5.02, "least_direct_gap_at": "Γ", "band_gap_with_spin_orbit_eV": 4.97}, "structure": {"cell": {"a": 5.851, "c": 13.756}, "sites": [["Ca", "3a", 0, 0, 0], ["La", "6c", 0, 0, 0.2596], ["Ti", "3b", 0, 0, 0.5], ["O", "18f", 0.0374, 0.421, 0.2495]], "relaxed_in": "r²SCAN", "starting_structure": "a calculated one from the Materials Project"}, "ground_state": {"method": "r²SCAN", "program": "dft", "energy_above_hull_meV_per_atom": 32, "band_gap_eV": 3.71, "magnetic_order": "none"}, "notes_on_the_results": {"notes": ["Spin–orbit coupling doesn't change the gap in r²SCAN on this structure, and so is taken not to change HSE06's.", "The remaining notes are on the crystal's structure and ground state.", "Another structure of this formula, one from our own calculations in space group P2_1/c, lies 26 meV per atom below the crystal."], "on_the_method": {"known_error": "In our tests on 35 oxides of early transition metals to which it gave over 4 eV, HSE06's gap was always wider than the measured one, mostly an edge of absorption, by 1.0 eV on average."}}, "run_times": {"this_property": ["HSE06 single point with band energies (10 atoms, 50 k-points, bands at 2 k-points): 14 s on 16 vCPUs (AMD EPYC).", "r²SCAN+SOC single point with band energies (10 atoms, 4×4×4 k-mesh, with a search for the band edges over many further k-points): 7 s on 16 vCPUs (AMD EPYC).", "Together these used 5.6 vCPU-minutes.", "Of these, the runs added for a study of the band edges with spin–orbit coupling (methods run: r²SCAN+SOC) used 1.9 vCPU-minutes.", "A calculation may also rest on runs that weren't added for it."]}}